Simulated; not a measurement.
{"formula": "EuHgSnS4", "space_group": "Ama2", "property": "magnetic ground state among collinear orders", "method": {"name": "r²SCAN+rVV10", "program": "dft", "known_error": "On compounds whose moments are Eu's in our tests, it told rightly whether a magnet has a net moment or is an antiferromagnet in 40 of 65, gave a net moment to 25 of the 51 antiferromagnets, and gave moments to all 6 that have no magnetic order. Its competing phases and elements may have used one too. Put on one zero, their energies agreed within 0.13 meV per atom in nine of ten, but about one magnetic run in fifty ended in another state."}, "notes": ["The moments are spins alone, and a site's is that within a sphere whose radius is about 0.4 of its atom's shortest bond.", "The values with spin–orbit coupling rest on a further run, with no atom moved and the spins started along c. All the others leave it out.", "r²SCAN can make the volume of a compound of divalent Eu 5% too small.", "r²SCAN puts europium's filled 4f states too high, so the real gap may be much wider than r²SCAN's.", "The ground state's band edges weren't searched for again with spin–orbit coupling, so its gap with that may be too wide. The ground state's two gaps alone don't show whether spin–orbit coupling has inverted the bands.", "With spin–orbit coupling a gap in r²SCAN+rVV10 is usually too narrow, unless the bands are inverted, so it needn't be nearer the real one than the gap without."], "caution": "Some of these results are doubtful; see the notes after them.", "values": {"magnetic_order": "antiferromagnetic", "kind_of_order_is_decided_in_this_method": true, "net_moment_μB_per_formula_unit": 0.0, "site_moments_μB": {"Eu": [6.81, -6.81]}, "with_spin_orbit": {"sizes_of_spin_moments_μB": {"Eu": 6.77}}, "without_it_on_the_same_k_points": {"sizes_of_spin_moments_μB": {"Eu": 6.81}}, "list_of_orders": [{"order": "the ground state's order (spins opposed in all of the Eu–Eu pairs at 5.13 Å and half at 6.12 Å)", "energy_meV_per_magnetic_atom": -2.3}, {"order": "spins opposed in all of the Eu–Eu pairs at 5.13 Å and all at 6.12 Å", "energy_meV_per_magnetic_atom": -2.3}, {"order": "spins opposed in half of the Eu–Eu pairs at 5.13 Å and half at 6.12 Å", "energy_meV_per_magnetic_atom": -2.1}, {"order": "spins opposed in half of the Eu–Eu pairs at 5.13 Å and all at 6.12 Å", "energy_meV_per_magnetic_atom": -2.0}, {"order": "parallel spins", "energy_meV_per_magnetic_atom": 0}]}, "structure": {"cell": {"a": 10.251, "b": 10.302, "c": 6.617}, "sites": [["Eu", "4a", 0, 0, 0], ["Hg", "4b", 0.25, 0.176, 0.4616], ["Sn", "4b", 0.25, 0.2886, 0.9905], ["S", "4b", 0.25, 0.0832, 0.8024], ["S", "4b", 0.25, 0.4468, 0.7313], ["S", "8c", 0.0678, 0.2663, 0.2198]], "relaxed_in": "r²SCAN+rVV10", "starting_structure": "a calculated one from the Open Quantum Materials Database"}, "ground_state": {"method": "r²SCAN+rVV10", "program": "dft", "energy_above_hull_meV_per_atom": 62}, "notes_on_the_results": {"notes": ["By their coarse meshes of k-points, the list's energies can be several meV off.", "Spins are opposed in all of the Eu–Eu pairs at 5.13 Å and in half at 6.12 Å. The pairs that S bridges at over 140° are Eu–S–Eu at 6.12 Å (153°), half opposed.", "This is the lowest state found from nine collinear starts. The list's distances and energies, per Eu, are from rougher runs with fewer k-points, on the structure relaxed from parallel spins. With the full k-points, and relaxed only where that promised a gain, this state lies 2.3 meV per Eu below parallel spins. Relaxing this order promised next to no gain, so its structure is the one to which the parallel start relaxed. The list leaves out further states, from −1.9 up."]}}